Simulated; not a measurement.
{"subject": "A step of wet etching: the Sn–O bond of SnF₃–OSn(OH)₃, attacked in water by HCl, with 3 further water molecules", "context": "The cluster is a free molecule that stands for one site of SnO₂, with no lattice to hold it. A metal starts with at most four neighbours here, fewer than it has in many solids, and so may react far more easily than its film. Its levels include its uptake of water, which is taken to be fast, so they aren't like for like with a nonmetal's. It can take up only the case's own few waters, which it shares with any second metal, so it may still have too few. The etchant is met in hydrochloric acid and the SC-2 clean. Clusters and etchants are crossed systematically, so this needn't be a workable etch, and one step's rate isn't a film's etch rate.", "cluster_smiles": "[OH][Sn]([OH])([OH])[O:2][Sn:1]([F])([F])[F]", "etchant_smiles": "[ClH:3]", "numbered_atoms": "1 is the centre, 2 leaves it, and 3 or an atom like it attacks. Protons on N, O, S and halogens are free to move, so the names are of the starting forms.", "total_charge": 0, "method": {"search": "A learned potential (OrbMol-v2), with a correction for the solvent that we fitted to DFT, searched at random for the complexes, intermediates and saddles, with protons passing directly or by way of the other molecules. It kept only paths on which the named etchant breaks the named bond, though a water may bind the centre too, and which leave the cluster's other bonds whole. So an attack by another of the molecules, on another bond or on a capping group may be faster. It also left out structures with a further bridge to a metal, which can be much lower. Most of that search ran on a quicker network that we taught to copy the potential, which then refined the lowest. A second search tried more of the waters on each metal, and other ways of sharing them and their protons, at the minima and saddles of the likelier paths, and a third did so again at those that then seemed to decide the barrier. DFT converged those that seemed clearly lower, and ωB97M-V chose among them. B3LYP-D4 binds each of a metal's ligands about 10 kJ/mol more weakly than ωB97M-V. That, and its liking for H₃O⁺, were then allowed for in choosing those forms, the paths and the side wells. All structures are closed shells, so no path by way of radicals, or of the solid's own electrons and holes, was searched.", "structures_and_vibrations": "B3LYP-D4 in PySCF, in a C-PCM continuum of water with SMD's radii (but at least 2 Å for metals), then converged the lowest candidates, followed each saddle downhill to both its ends by relaxations in short steps, and gave the vibrations, by differences of its forces. Its basis is def2-SVP on H to F, and def2-TZVP on heavier atoms without the main groups' f functions, with diffuse functions on N, chalcogens and halogens. Every structure, vibration and energy here is from DFT or beyond. ", "energies": "Final energies are single points by PySCF, in the def2-TZVPD basis with density fitting, in SMD's continuum of water at 25 °C, with SMD18's radii for Br and I and at least 2 Å for each metal. Elements past Kr have def2's scalar-relativistic core potentials, and there is no other relativity, no spin–orbit coupling and no counterpoise correction. The second continuum is C-PCM, with 1.2 times the van der Waals radii (1.32 Å for H, and at least 2.4 Å for metals) and no surface tensions. The values in a vacuum are on the same structures. There most ions with two or more negative charges don't bind their last electrons, which only the basis holds in. CCSD(T) is a composite estimate of its basis limit in a vacuum, with ωB97M-V's solvation energy added: Hartree–Fock in quadruple zeta, MP2's correlation extrapolated from triple and quadruple zeta (both by PySCF), and Psi4's DLPNO-CCSD(T) less its local MP2 in triple zeta, with its normal cut-offs, but for a tight one on pairs and looser ones on triples. The bases are jun-cc-pV(n+d)Z for H, B to F and Al to Cl, cc-pwCVnZ for the d block, and aug-cc-pwCVnZ less its highest diffuse shell for the heavier p block, with core potentials from Cu on. The d block's outer cores and the heavier p block's d shells are correlated, and other cores are frozen. On 14 small reactions of ours, the local approximation was 0.014 eV (0.6% of their mean size) from canonical CCSD(T) on average, and at most 0.04 eV (3%), and bound every complex a little too weakly.", "charges_and_bond_orders": "Charges, Wiberg's bond orders (both in intrinsic atomic orbitals) and frontier levels are ωB97M-V's in SMD. Atoms are numbered by their lines in that point's own structure, and angles are in degrees.", "free_energies": "A free energy adds to each method's energy the zero-point and thermal terms of a rigid rotor and harmonic oscillator, with Grimme's free-rotor entropy for soft modes, at 1 mol/L. Each state is the lowest arrangement that was found for it, with no symmetry number or entropy of conformers, so values are for one bond. Changes of conformer and of hydrogen bonds, the moves of protons away from an intermediate's centre or within the reactants' and products' complexes, and a metal's uptake of water are all taken to be fast.", "barriers_and_rates": "The barrier is the largest rise in free energy along the path, from the separate reactants, their complex, or any intermediate that is reached before that rise's top. B3LYP-D4, with estimated thermal terms, judges which minima off the path are so reached. But where such a minimum seemed deep enough to raise the barrier, and its way in lay within about 30 kJ/mol of that top, ωB97M-V at 25 °C settles it for all methods. Every method's barrier is along the path that is lowest by ωB97M-V, which needn't be its own lowest. Rates are Eyring's, with no tunnelling or recrossing. The continuum is that of pure water at 25 °C at every temperature, which is a rough stand-in for a hot or concentrated bath, and its own entropy is counted in the energy. Bringing molecules together costs a gas's entropy here, so a barrier from the separate reactants probably grows too fast with temperature, by roughly 15 kJ/mol in 100 K, and these rates give no reliable activation energy."}, "known_errors": "These calculations missed their check against measurements, in every method. On 31 measured rates of molecules in water, ωB97M-V's barriers are 13 kJ/mol (17%) off on average, which is over a hundredfold in rate. It orders 49 of 53 clearly different pairs of molecules' rates rightly, but its differences are about as far off as the measured ones are large. Against 19 etch rates of Si, Ge and their compounds, each taken as one site's barrier, it's 27 kJ/mol (30%) off, and orders only 16 of 21 clear pairs rightly, so it doesn't predict selectivities. Its 22 activation energies are 30 kJ/mol (51%) too low on average. No molecule tested an oxidation, fluoride's attack on Si, or any bond of Si or Ge but Si–O, and nothing tested HfO₂, ZrO₂, a low-k film or any III–V compound but AlN. For metals, ωB97M-V's barriers are 15 kJ/mol (29%) too low on average for eight exchanges on dissolved Al and Ga. Against nine etch rates of metals' oxides they are 44 (54%) too low, and order only 8 of 14 clear pairs rightly. In our own tests, three new searches in place of the one, with an earlier and less thorough way of following them up, moved 102 barriers by 4 kJ/mol (6%) on average, 13 of them by over 10, and by at most 26. Converging and vibrating the structures again in a triple-zeta basis on every atom moved 21 smaller cases' barriers by 1.2 kJ/mol (1.4%) on average, and by at most 4. The forces leave out the grid's response. Adding it, on a finer grid, moved 34 structures' free energies by 0.3 kJ/mol on average (0.4% of a typical barrier), and by at most 3.", "separate_reactants": {"about": "The zero of every level is the cluster alone at 1 mol/L, and the etchant together with its waters at 1 mol/L, each in the continuum. That leaves out the coming together of Cl⁻ and H₃O⁺ from a dilute bath, whose free energy is +22 kJ/mol by ωB97M-V at 1 mol/L, from three waters round each. Its metal has taken up no more water there, so the other levels include any that it then binds.", "cluster": {"centre": "Sn6", "centre's_charge": 2.23, "centre's_neighbours": [{"atoms": "Sn6–O5", "group": "O(Sn), which leaves", "length_ang": 1.921, "bond_order": 0.82, "charge": -1.0, "hydrogen_bonds_accepted": 0}, {"atoms": "Sn6–F7", "group": "F", "length_ang": 1.934, "bond_order": 0.6, "charge": -0.6, "hydrogen_bonds_accepted": 0, "angle_from_the_leaving_atom": 111}, {"atoms": "Sn6–F8", "group": "F", "length_ang": 1.937, "bond_order": 0.59, "charge": -0.61, "hydrogen_bonds_accepted": 0, "angle_from_the_leaving_atom": 116}, {"atoms": "Sn6–F9", "group": "F", "length_ang": 1.938, "bond_order": 0.59, "charge": -0.61, "hydrogen_bonds_accepted": 0, "angle_from_the_leaving_atom": 116}], "highest_filled_eV": -11.684, "lowest_empty_eV": -1.224, "imaginary_modes_counted_as_real_per_cm": ["17i"]}, "etchant_with_its_waters": {"molecules": "Cl⁻ + H₃O⁺ + 2 H₂O", "highest_filled_eV": -9.665}}, "mechanism": "binding first: the metal takes a new group, beside its waters or in place of one, and the bond breaks afterwards", "lowest_path_found": [{"point": "the reactants' complex", "molecules": "Sn₂H₁₀O₇F₃⁺ + Cl⁻", "free_energy_at_25_C_kJ_per_mol": {"ωB97M-V": -143.8, "PBE0-D3(BJ)": -127.4, "r²SCAN-D4": -146.7, "LC-ωPBE-D3(BJ)": -140.2, "ωB97M-V in C-PCM": -151.0}, "energy_without_thermal_terms_by_ωB97M-V_kJ_per_mol": -226.5, "centre": "Sn6", "centre's_charge": 2.13, "centre's_neighbours": [{"atoms": "Sn6–O5", "group": "OH(Sn), which leaves", "length_ang": 2.088, "bond_order": 0.44, "charge": -0.85, "hydrogen_bonds_accepted": 0}, {"atoms": "Sn6–F7", "group": "F", "length_ang": 1.975, "bond_order": 0.51, "charge": -0.65, "hydrogen_bonds_accepted": 0, "angle_from_the_leaving_atom": 92}, {"atoms": "Sn6–F8", "group": "F", "length_ang": 1.973, "bond_order": 0.52, "charge": -0.65, "hydrogen_bonds_accepted": 0, "angle_from_the_leaving_atom": 171}, {"atoms": "Sn6–F9", "group": "F", "length_ang": 1.975, "bond_order": 0.51, "charge": -0.65, "hydrogen_bonds_accepted": 0, "angle_from_the_leaving_atom": 91}, {"atoms": "Sn6–O11", "group": "OH₂", "length_ang": 2.145, "bond_order": 0.38, "charge": -0.71, "hydrogen_bonds_accepted": 0, "angle_from_the_leaving_atom": 86}, {"atoms": "Sn6–O12", "group": "OH₂", "length_ang": 2.152, "bond_order": 0.38, "charge": -0.71, "hydrogen_bonds_accepted": 0, "angle_from_the_leaving_atom": 86}]}, {"point": "saddle 1", "what": "Between the two ends of its descents, Sn6–Cl10 forms.", "unstable_mode_per_cm": "70i", "that_mode_mostly_changes": ["Sn6–Cl10"], "free_energy_at_25_C_kJ_per_mol": {"ωB97M-V": -110.3, "PBE0-D3(BJ)": -89.2, "r²SCAN-D4": -111.5, "LC-ωPBE-D3(BJ)": -101.7, "ωB97M-V in C-PCM": -116.5}, "energy_without_thermal_terms_by_ωB97M-V_kJ_per_mol": -195.0, "centre": "Sn6", "centre's_charge": 2.11, "centre's_neighbours": [{"atoms": "Sn6–O5", "group": "OH(Sn), which leaves", "length_ang": 2.097, "bond_order": 0.42, "charge": -0.84, "hydrogen_bonds_accepted": 0}, {"atoms": "Sn6–F7", "group": "F", "length_ang": 1.957, "bond_order": 0.55, "charge": -0.62, "hydrogen_bonds_accepted": 0, "angle_from_the_leaving_atom": 86}, {"atoms": "Sn6–F8", "group": "F", "length_ang": 1.986, "bond_order": 0.49, "charge": -0.62, "hydrogen_bonds_accepted": 1, "angle_from_the_leaving_atom": 85}, {"atoms": "Sn6–F9", "group": "F", "length_ang": 1.977, "bond_order": 0.53, "charge": -0.64, "hydrogen_bonds_accepted": 0, "angle_from_the_leaving_atom": 172}, {"atoms": "Sn6–Cl10", "group": "Cl", "length_ang": 3.496, "bond_order": 0.09, "charge": -0.73, "hydrogen_bonds_accepted": 2, "angle_from_the_leaving_atom": 70}, {"atoms": "Sn6–O12", "group": "OH", "length_ang": 1.992, "bond_order": 0.64, "charge": -0.87, "hydrogen_bonds_accepted": 1, "angle_from_the_leaving_atom": 93}]}, {"point": "intermediate 1", "what": "an intermediate with the bond whole, and a new group other than water on the metal", "molecules": "Sn₂H₁₀O₇ClF₃", "free_energy_at_25_C_kJ_per_mol": {"ωB97M-V": -205.8, "PBE0-D3(BJ)": -179.8, "r²SCAN-D4": -206.2, "LC-ωPBE-D3(BJ)": -198.1, "ωB97M-V in C-PCM": -220.6}, "energy_without_thermal_terms_by_ωB97M-V_kJ_per_mol": -281.5, "centre": "Sn6", "centre's_charge": 1.96, "centre's_neighbours": [{"atoms": "Sn6–O5", "group": "OH(Sn), which leaves", "length_ang": 2.111, "bond_order": 0.42, "charge": -0.85, "hydrogen_bonds_accepted": 0}, {"atoms": "Sn6–F7", "group": "F", "length_ang": 2.03, "bond_order": 0.41, "charge": -0.63, "hydrogen_bonds_accepted": 1, "angle_from_the_leaving_atom": 88}, {"atoms": "Sn6–F8", "group": "F", "length_ang": 1.989, "bond_order": 0.49, "charge": -0.66, "hydrogen_bonds_accepted": 0, "angle_from_the_leaving_atom": 173}, {"atoms": "Sn6–F9", "group": "F", "length_ang": 1.993, "bond_order": 0.48, "charge": -0.67, "hydrogen_bonds_accepted": 0, "angle_from_the_leaving_atom": 90}, {"atoms": "Sn6–Cl10", "group": "Cl", "length_ang": 2.395, "bond_order": 0.71, "charge": -0.47, "hydrogen_bonds_accepted": 0, "angle_from_the_leaving_atom": 92}, {"atoms": "Sn6–O12", "group": "OH₂", "length_ang": 2.145, "bond_order": 0.38, "charge": -0.73, "hydrogen_bonds_accepted": 0, "angle_from_the_leaving_atom": 86}]}, {"point": "saddle 2", "what": "Between the two ends of its descents, Sn6–O5 breaks.", "unstable_mode_per_cm": "62i", "that_mode_mostly_changes": ["O5–Sn6"], "free_energy_at_25_C_kJ_per_mol": {"ωB97M-V": -138.7, "PBE0-D3(BJ)": -116.2, "r²SCAN-D4": -138.3, "LC-ωPBE-D3(BJ)": -129.5, "ωB97M-V in C-PCM": -147.4}, "energy_without_thermal_terms_by_ωB97M-V_kJ_per_mol": -216.3, "centre": "Sn6", "centre's_charge": 1.96, "centre's_neighbours": [{"atoms": "Sn6–O5", "group": "OH(Sn), which leaves", "length_ang": 3.399, "bond_order": 0, "charge": -0.93, "hydrogen_bonds_accepted": 0}, {"atoms": "Sn6–F7", "group": "F", "length_ang": 1.994, "bond_order": 0.49, "charge": -0.66, "hydrogen_bonds_accepted": 0, "angle_from_the_leaving_atom": 86}, {"atoms": "Sn6–F8", "group": "F", "length_ang": 1.976, "bond_order": 0.51, "charge": -0.63, "hydrogen_bonds_accepted": 1, "angle_from_the_leaving_atom": 56}, {"atoms": "Sn6–F9", "group": "F", "length_ang": 2.026, "bond_order": 0.43, "charge": -0.62, "hydrogen_bonds_accepted": 1, "angle_from_the_leaving_atom": 83}, {"atoms": "Sn6–Cl10", "group": "Cl", "length_ang": 2.346, "bond_order": 0.8, "charge": -0.41, "hydrogen_bonds_accepted": 0, "angle_from_the_leaving_atom": 167}, {"atoms": "Sn6–O12", "group": "OH", "length_ang": 1.997, "bond_order": 0.63, "charge": -0.85, "hydrogen_bonds_accepted": 1, "angle_from_the_leaving_atom": 74}]}, {"point": "the products' complex", "molecules": "SnH₄O₂ClF₃ + SnH₆O₅", "free_energy_at_25_C_kJ_per_mol": {"ωB97M-V": -166.1, "PBE0-D3(BJ)": -149.5, "r²SCAN-D4": -169.2, "LC-ωPBE-D3(BJ)": -161.8, "ωB97M-V in C-PCM": -173.0}, "energy_without_thermal_terms_by_ωB97M-V_kJ_per_mol": -244.8, "centre": "Sn6", "centre's_charge": 1.97, "centre's_neighbours": [{"atoms": "Sn6–O5", "group": "OH(Sn), which leaves", "length_ang": 6.544, "bond_order": 0, "charge": -0.92, "hydrogen_bonds_accepted": 0}, {"atoms": "Sn6–F7", "group": "F", "length_ang": 1.988, "bond_order": 0.48, "charge": -0.66, "hydrogen_bonds_accepted": 0}, {"atoms": "Sn6–F8", "group": "F", "length_ang": 1.986, "bond_order": 0.49, "charge": -0.66, "hydrogen_bonds_accepted": 0}, {"atoms": "Sn6–F9", "group": "F", "length_ang": 2.014, "bond_order": 0.43, "charge": -0.62, "hydrogen_bonds_accepted": 1}, {"atoms": "Sn6–Cl10", "group": "Cl", "length_ang": 2.387, "bond_order": 0.73, "charge": -0.47, "hydrogen_bonds_accepted": 0}, {"atoms": "Sn6–O11", "group": "OH₂", "length_ang": 2.146, "bond_order": 0.38, "charge": -0.72, "hydrogen_bonds_accepted": 0}, {"atoms": "Sn6–O12", "group": "OH₂", "length_ang": 2.141, "bond_order": 0.38, "charge": -0.72, "hydrogen_bonds_accepted": 0}]}], "barrier": {"at_25_C_kJ_per_mol": {"ωB97M-V": 67.1, "PBE0-D3(BJ)": 63.6, "r²SCAN-D4": 67.9, "LC-ωPBE-D3(BJ)": 68.6, "ωB97M-V in C-PCM": 73.2}, "range_over_the_methods_kJ_per_mol": 9.6, "that_range_as_percent_of_ωB97M-V's_barrier": 14, "by_ωB97M-V_it_runs": "from intermediate 1 to saddle 2", "its_parts_by_ωB97M-V_kJ_per_mol": {"energy_in_a_vacuum": 25.8, "the_continuum": 39.3, "zero_point_energy": 0.2, "thermal_enthalpy": -1.8, "minus_T_times_entropy": 3.6}, "the_same_rise_by_the_structures'_B3LYP-D4_kJ_per_mol": 67.6}, "rates": [{"celsius": 25, "barrier_by_ωB97M-V_kJ_per_mol": 67.1, "log10_of_the_rate_per_second_with_1_mol_per_L_of_etchant_with_its_parts_together": {"ωB97M-V": 1.0, "PBE0-D3(BJ)": 1.6, "r²SCAN-D4": 0.9, "LC-ωPBE-D3(BJ)": 0.8, "ωB97M-V in C-PCM": 0.0}}, {"celsius": 80, "barrier_by_ωB97M-V_kJ_per_mol": 67.8, "log10_of_the_rate_per_second_with_1_mol_per_L_of_etchant_with_its_parts_together": {"ωB97M-V": 2.8, "PBE0-D3(BJ)": 3.4, "r²SCAN-D4": 2.7, "LC-ωPBE-D3(BJ)": 2.6, "ωB97M-V in C-PCM": 1.9}}], "ways_into_side_wells": [{"from": "intermediate 1", "to": "an intermediate with the bond whole, and a new group other than water on the metal", "point": "saddle 3", "what": "Between the two ends of its descents, H22 moves from O5 to O12.", "unstable_mode_per_cm": "548i", "that_mode_mostly_changes": ["O5–H22", "O12–H22"], "free_energy_at_25_C_kJ_per_mol": {"ωB97M-V": -130.4, "PBE0-D3(BJ)": -122.3, "r²SCAN-D4": -136.5, "LC-ωPBE-D3(BJ)": -129.5, "ωB97M-V in C-PCM": -136.0}, "energy_without_thermal_terms_by_ωB97M-V_kJ_per_mol": -197.1, "centre": "Sn6", "centre's_charge": 1.95, "centre's_neighbours": [{"atoms": "Sn6–O5", "group": "O(Sn), which leaves", "length_ang": 2.077, "bond_order": 0.47, "charge": -0.93, "hydrogen_bonds_accepted": 1}, {"atoms": "Sn6–F7", "group": "F", "length_ang": 2.014, "bond_order": 0.44, "charge": -0.64, "hydrogen_bonds_accepted": 1, "angle_from_the_leaving_atom": 88}, {"atoms": "Sn6–F8", "group": "F", "length_ang": 1.993, "bond_order": 0.49, "charge": -0.66, "hydrogen_bonds_accepted": 0, "angle_from_the_leaving_atom": 173}, {"atoms": "Sn6–F9", "group": "F", "length_ang": 1.99, "bond_order": 0.49, "charge": -0.66, "hydrogen_bonds_accepted": 0, "angle_from_the_leaving_atom": 92}, {"atoms": "Sn6–Cl10", "group": "Cl", "length_ang": 2.414, "bond_order": 0.68, "charge": -0.48, "hydrogen_bonds_accepted": 0, "angle_from_the_leaving_atom": 92}, {"atoms": "Sn6–O11", "group": "OH₂", "length_ang": 2.196, "bond_order": 0.34, "charge": -0.71, "hydrogen_bonds_accepted": 0, "angle_from_the_leaving_atom": 88}], "other_changing_bonds": [{"atoms": "O5–H22", "length_ang": 1.221, "bond_order": 0.4}, {"atoms": "O12–H22", "length_ang": 1.197, "bond_order": 0.43}]}], "net_reaction": {"about": "That bond's reaction with the neutral reagent, between separate molecules in the continuum with no explicit water, each at 1 mol/L but for water, which is pure. Against eight measured equilibria, ωB97M-V's net reactions are 28 kJ/mol (109%) too favourable for the four in which HF replaces a borate's OH, and 6 (47%) off on average for the rest.", "smiles": "Cl + [OH][Sn]([OH])([OH])[O][Sn]([F])([F])[F] >> [F][Sn]([F])([F])[Cl] + [OH][Sn]([OH])([OH])[OH]", "free_energy_at_25_C_kJ_per_mol": {"ωB97M-V": -48.9, "PBE0-D3(BJ)": -52.7, "r²SCAN-D4": -48.9, "LC-ωPBE-D3(BJ)": -45.0, "CCSD(T)": -45.0, "ωB97M-V in C-PCM": -47.5}, "energy_without_thermal_terms_by_ωB97M-V_kJ_per_mol": -42.2}, "other_saddles_or_held_points": {"about": "These are the structures' own B3LYP-D4 energies, with no thermal terms, above the reactants' complex. None is on the paths above.", "list": [{"between": ["the reactants' complex", "an intermediate with the bond whole, and a new group other than water on the metal"], "is_a_saddle": true, "energy_kJ_per_mol": 49.2, "changing_bonds_ang": ["Sn–Cl 3.58"]}]}, "starts_in_the_search": 12376, "series": ["MF₃–OM(OH)₃, in which what changes is the element M", "SnF₃–OSn(OH)₃ with each etchant"], "structures_ang": {"the separate cluster": ["O 1.405 0.342 2.378", "Sn 0.069 -0.420 1.141", "O -1.552 -0.878 2.164", "O 0.621 -1.930 -0.001", "O -0.396 0.989 -0.194", "Sn -0.381 1.027 -2.115", "F -0.782 2.805 -2.762", "F -1.673 -0.108 -3.007", "F 1.302 0.576 -2.963", "H 2.211 0.614 1.904", "H -1.670 -0.295 2.935", "H 0.848 -2.720 0.520"], "the reactants' complex": ["O -0.799 -1.785 0.000", "Sn 0.362 -0.673 -1.188", "O -0.926 -1.086 -2.899", "O -0.156 1.252 -1.208", "O 1.481 -0.227 0.561", "Sn 0.949 0.628 2.390", "F 2.478 1.877 2.331", "F 0.165 1.429 4.015", "F 1.960 -0.748 3.382", "Cl -2.475 1.391 -3.292", "O -0.183 2.034 1.231", "O -0.736 -0.709 2.343", "O 1.984 -1.423 -2.007", "H -0.251 1.808 0.230", "H -0.480 -1.391 -3.711", "H -0.913 1.439 -1.820", "H 2.421 -0.473 0.512", "H -1.085 2.212 1.553", "H -1.645 -2.035 -0.408", "H -1.591 -0.322 2.606", "H -1.511 -0.288 -3.154", "H -0.876 -1.187 1.451", "H 1.827 -1.724 -2.919"], "saddle 1": ["O -2.508 0.428 -1.891", "Sn -1.322 0.336 -0.292", "O 0.164 -0.266 -1.756", "O -2.545 0.861 1.198", "O 0.148 0.077 1.179", "Sn 1.975 -0.946 1.278", "F 2.125 -0.220 3.089", "F 0.872 -2.585 1.079", "F 3.597 -2.026 1.616", "Cl 2.498 2.415 0.471", "O -1.564 -1.827 0.044", "O 2.472 -0.437 -0.583", "O -0.373 2.273 -0.515", "H -3.422 0.637 -1.632", "H 1.113 -0.374 -1.408", "H -3.382 1.216 0.857", "H -0.044 0.598 1.978", "H -0.750 -2.263 0.400", "H -1.854 -2.348 -0.726", "H 2.677 0.532 -0.537", "H -0.059 -1.078 -2.244", "H 0.587 2.335 -0.198", "H -0.405 2.663 -1.407"], "intermediate 1": ["O -2.061 1.597 -1.098", "Sn -0.093 0.563 -1.286", "O 1.829 -0.503 -1.189", "O -1.153 -1.119 -0.853", "O 0.126 0.715 0.833", "Sn 0.601 -0.586 2.425", "F 2.036 -1.390 1.237", "F 0.941 -2.000 3.783", "F -0.997 0.063 3.425", "Cl 2.113 0.997 3.397", "O -0.274 0.226 -3.262", "O -0.667 -2.010 1.441", "O 0.781 2.369 -1.301", "H -2.036 2.484 -0.696", "H -2.753 1.098 -0.627", "H -1.125 -1.763 -1.579", "H -1.492 -2.208 1.916", "H 2.005 -0.914 -0.295", "H 0.180 0.907 -3.783", "H -0.921 -1.718 0.472", "H 1.940 -1.204 -1.854", "H 0.260 1.644 1.088", "H 0.759 2.753 -2.193"], "saddle 2": ["O 0.638 -1.360 -0.978", "Sn -0.283 0.634 -1.353", "O -1.095 2.413 -1.827", "O 0.998 0.598 -2.892", "O -1.476 0.288 0.210", "Sn 0.235 -0.900 2.895", "F -1.182 -0.044 4.006", "F -1.190 -1.900 1.961", "F 1.464 -1.663 1.477", "Cl 1.177 -2.173 4.625", "O -1.721 -0.517 -2.645", "O 1.057 0.866 2.456", "O 1.238 1.488 -0.052", "H 0.990 -1.503 -0.057", "H 1.364 -1.564 -1.592", "H 0.848 1.364 -3.471", "H -1.524 -0.649 0.468", "H -1.310 -1.058 -3.343", "H -2.337 -1.104 -2.171", "H 0.617 1.588 2.938", "H -1.846 2.621 -1.249", "H 1.181 1.240 0.933", "H 2.156 1.335 -0.338"], "the products' complex": ["O 0.221 -1.610 -3.184", "Sn 1.120 -0.901 -1.530", "O 2.092 0.023 0.259", "O 0.016 -1.855 -0.140", "O 2.941 -1.536 -2.008", "Sn -1.373 1.476 1.884", "F -3.310 1.038 1.951", "F -1.694 3.428 1.711", "F 0.582 1.744 1.478", "Cl -1.068 1.545 4.250", "O -0.919 -0.621 1.871", "O -1.603 1.374 -0.242", "O 0.436 0.982 -1.732", "H 0.720 -2.351 -3.565", "H 1.525 0.678 0.752", "H -0.655 -2.426 -0.551", "H 3.607 -1.245 -1.364", "H -1.602 -1.195 2.259", "H -0.563 -1.090 1.019", "H -0.774 1.236 -0.837", "H 2.422 -0.611 0.919", "H -2.284 0.753 -0.552", "H 0.165 1.164 -2.648"], "saddle 3": ["O 1.180 -1.244 -3.293", "Sn 0.807 0.231 -2.046", "O -0.739 1.407 -2.502", "O 2.537 1.164 -1.987", "O 0.274 -0.310 -0.203", "Sn -1.598 -0.599 0.648", "F -1.046 0.675 2.107", "F -3.410 -0.638 1.477", "F -0.942 -2.122 1.747", "Cl -2.298 -1.987 -1.198", "O -2.281 1.213 -0.388", "O 2.123 -0.808 1.273", "O 1.225 0.255 3.460", "H 0.414 -1.833 -3.410", "H -1.095 1.247 -3.394", "H 2.505 1.955 -1.422", "H 1.087 -0.387 4.174", "H -1.825 1.385 -1.270", "H -3.241 1.269 -0.537", "H 2.912 -0.330 0.967", "H 0.329 0.433 3.089", "H 1.215 -0.561 0.534", "H 1.866 -0.415 2.175"]}, "run_times": ["search by a learned potential (OrbMol-v2) plus a model of solvation, 7 runs (11 to 23 atoms): 78 to 1,383 s each on 16 vCPUs (AMD EPYC, Intel Xeon).", "convergence of saddles, with the descents to their ends, by B3LYP-D4 in C-PCM water, in PySCF, 4 runs (23 atoms): 767 to 790 s each on 16 vCPUs (AMD EPYC).", "relaxation of the lowest candidates by B3LYP-D4 in C-PCM water, in PySCF, 3 runs (23 atoms): 525 to 613 s each on 16 vCPUs (AMD EPYC).", "vibrations by B3LYP-D4 in C-PCM water, in PySCF, 6 runs (23 atoms): 449 to 551 s each on 32 vCPUs (AMD EPYC, Intel Xeon).", "def2-TZVPD single points in PySCF, in four functionals in SMD water, and in ωB97M-V also in C-PCM and a vacuum, 7 runs (23 atoms): 532 to 812 s each on 8 vCPUs (AMD EPYC, Intel Xeon).", "relaxation of the lowest candidates by B3LYP-D4 in C-PCM water, in PySCF (12 atoms): 411 s on 8 vCPUs (AMD EPYC).", "vibrations by B3LYP-D4 in C-PCM water, in PySCF (12 atoms): 161 s on 16 vCPUs (AMD EPYC).", "relaxation of the lowest candidates by B3LYP-D4 in C-PCM water, in PySCF, 4 runs (2 to 11 atoms): 16 to 324 s each on 4 vCPUs (AMD EPYC).", "vibrations by B3LYP-D4 in C-PCM water, in PySCF, 4 runs (2 to 11 atoms): 7 to 170 s each on 4 vCPUs (AMD EPYC, Intel Xeon).", "search by a learned potential (OrbMol-v2) plus a model of solvation, 3 runs (2 to 9 atoms): 9 to 143 s each on 4 vCPUs (AMD EPYC).", "def2-TZVPD single points in PySCF, in four functionals in SMD water, and in ωB97M-V also in C-PCM and a vacuum, 5 runs (2 to 12 atoms): 9 to 264 s each on 4 vCPUs (AMD EPYC)."]}